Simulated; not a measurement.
{"material": "amorphous SiO₂/largely crystalline HfO₂ with an oxide layer of 50% Gd and 50% La, at 10.9×10¹⁴ cations/cm²", "family": "thinner and thicker dipole layers between amorphous silica and largely crystalline hafnia", "design": {"dopant": "Gd", "codopant": "La", "share": 50, "cations": 12}, "added_cations_1e14_per_cm2": {"Gd": 5.44, "La": 5.44}, "method": "Learned potentials made this structure. NEP89 quenched the two films, and PET-MAD relaxed them, and then, with every mass set to 25 u, melted the middle of the stack at 5000 K, held it at 3200 K for 4.5 ps, cooled it to 1400 K in 9 ps and then to 100 K, and relaxed it. r²SCAN in VASP at 420 eV (PAW, Γ point, dipole correction) then relaxed it for up to 12 steps, towards 0.12 eV/Å. Atoms tagged 0 stayed where the potentials put them, and those tagged 2 moved as one body. A threshold shift is the vacuum step of a blank, which is the same stack with a layer of HfO₂, less this stack's. The learned potential is poor for open 4f shells, so it melted Y in place of Gd, and only the DFT relaxation tells the two apart. There Gd is trivalent, with its 4f electrons held in the core, so their levels are left out of the gap. Our DFT code has no PAW file of Eu, Gd or Yb with 4f in the core, so VASP calculated these cells. The undoped ones are our DFT code's. The blank's layer has as many cations as this one. What HSE06 adds to the blank is taken from a blank with eight. No cell was tested for whether bonds still join the silica to the hafnia.", "check_against_measurements": "At this dose the method failed its check. With La, Al and Y, mean shifts from the blank were 0.37 V off, where predicting no shift gives 0.29, though the three came out in the measured order. From the stack with no layer, which wasn't the check's zero, they were 0.20 V off. The measured values were interpolated or scaled from other doses, and the other elements and quantities are unchecked at this one. Measured with Gd alone, in other stacks: about −0.35 V from a cap of unknown dose, though +0.11 V without the gate's silicon overlayer (Caraveo-Frescas et al., Applied Physics Letters, 2012). Measured with La alone, in other stacks: −55 mV for each 10¹⁴/cm² (Suarez-Segovia et al., IEEE Electron Device Letters), and −0.35 V from a cap of unknown dose (Sato et al., VLSI Symposium 2008).", "limits": "There is no silicon channel, gate metal or fixed charge, and the layer was put at the interface by hand. The potentials have no explicit long-range electrostatics. PET-MAD's energies favour large dipoles more than r²SCAN's do, so it probably exaggerates differences between layers. The slab's free faces can set its gap. The melt's height is fixed by an assumed volume for each oxide, which the added thickness mostly repeats.", "note": "This is one small glass. Its step scatters from glass to glass by 0.6 to 1.2 V, depending on the layer, so only the mean of many is a prediction. A state's shares are of its weight inside VASP's PAW spheres, and another division would give other shares.", "zero_of_the_shifts": "The blank only adds HfO₂ to HfO₂, which should shift nothing, yet its vacuum step lies 0.41 ± 0.05 V from that of the stack with no layer, for an unknown cause. So the zero of these shifts is unsure by about that much, and those from the blank were mostly more negative than the measured ones.", "threshold_shift_of_all_cells_V": {"mean": -0.717, "standard_error": 0.077, "cells": 127, "mean_from_the_stack_with_no_layer": -0.307}, "r2SCAN": {"vacuum_step_hafnia_less_silica_eV": -0.403, "slab_gap_eV": 3.768, "highest_filled_state_shares": {"O": 0.95, "Si": 0.0, "Hf": 0.05, "La": 0.0, "Gd": 0.0}, "lowest_empty_state_shares": {"O": 0.55, "Si": 0.34, "Hf": 0.0, "La": 0.02, "Gd": 0.08}, "threshold_shift_V": -2.144, "largest_force_left_eV_per_angstrom": 0.132, "dopants": {"Gd": {"effective_coordination_number": 5.34, "oxygen_bond_angstrom": 2.28, "share_of_its_oxygens_on_Si": 0.43, "share_of_its_oxygens_on_Hf": 0.46}, "La": {"effective_coordination_number": 5.99, "oxygen_bond_angstrom": 2.447, "share_of_its_oxygens_on_Si": 0.48, "share_of_its_oxygens_on_Hf": 0.41}}, "Si_O_Si_bridges": 40, "oxygens_on_one_Si": 16, "O_O_bonds": 0}, "structure_from_the_learned_potentials": {"cell_angstrom": [10.5, 10.5, 31.0], "elements": "O O Si O O O O Si Si O O Si O O O Si O O Si Si Si O O Si O O O Si O O Si Si O O O O O Si Si O O O Si Si O O Si O O Si O O O O O O O O O Si O Si Si O O O O Si Si O O Si Hf O O O Hf Hf O O O Hf O Hf O Hf Hf O O Hf Hf O O O O Hf O O O O Hf Hf O Hf Hf O O O O O O O O O Hf Hf Hf Hf O O O O O Hf O O Hf O O O O Hf O O O Hf Hf O O O Hf O O O La O O O La Gd Gd La La O O O La O O Gd La O O Gd O Gd O Gd O O O O O O", "tags": "100010111010110001101101111100110011101101010001000101011110010100001000112212121111212222222122211212122112112211121222122111111112122211221221111111111111111111111111111111", "positions_angstrom": [[9.411, 0.265, 15.502], [0.514, 7.755, 8.12], [7.578, 5.099, 6.158], [5.448, 2.96, 7.512], [0.154, 0.666, 13.107], [6.96, 9.418, 5.941], [10.37, 5.841, 14.648], [7.078, 1.343, 12.081], [2.964, 0.302, 9.709], [1.35, 4.02, 5.574], [4.117, 8.595, 17.485], [0.034, 3.964, 6.558], [1.723, 0.851, 10.628], [2.718, 0.769, 12.905], [3.249, 5.728, 5.804], [6.077, 6.374, 8.412], [7.47, 6.648, 5.584], [10.148, 6.268, 10.048], [3.391, 0.228, 14.32], [3.808, 7.034, 6.568], [6.027, 4.05, 13.356], [6.749, 2.882, 12.489], [5.039, 7.69, 5.739], [9.347, 0.004, 13.877], [4.615, 3.352, 13.786], [8.155, 9.41, 10.056], [3.989, 9.932, 10.618], [6.32, 6.638, 11.587], [6.71, 7.757, 7.845], [0.316, 5.029, 7.75], [7.953, 0.341, 9.385], [1.418, 0.166, 12.129], [4.504, 6.445, 7.942], [2.979, 3.756, 7.645], [9.329, 8.864, 13.746], [4.055, 9.34, 13.324], [2.543, 4.997, 11.769], [4.164, 3.02, 8.469], [3.964, 3.04, 15.229], [0.789, 5.426, 17.108], [4.05, 3.232, 5.321], [2.155, 5.924, 9.269], [5.555, 2.891, 5.906], [10.339, 4.746, 15.921], [9.461, 0.794, 8.752], [3.743, 1.508, 8.878], [9.966, 0.881, 7.223], [5.852, 0.287, 12.134], [0.534, 10.145, 6.91], [2.902, 4.169, 6.054], [2.411, 9.718, 8.649], [6.211, 6.232, 10.01], [6.595, 4.036, 5.394], [2.228, 9.875, 15.155], [0.008, 2.388, 6.946], [8.103, 0.743, 13.176], [5.492, 8.038, 11.738], [5.662, 5.383, 12.441], [1.125, 9.11, 11.898], [0.559, 6.25, 8.761], [9.084, 4.483, 5.992], [4.852, 9.53, 11.92], [1.488, 8.949, 7.564], [4.118, 4.01, 9.815], [8.576, 0.774, 6.412], [6.12, 1.372, 5.731], [6.996, 5.216, 7.694], [7.029, 0.372, 6.667], [2.928, 4.985, 10.272], [2.605, 8.134, 6.678], [6.599, 0.377, 8.292], [6.583, 7.89, 6.221], [1.805, 2.184, 20.159], [3.081, 9.137, 21.923], [6.562, 5.613, 25.671], [1.643, 0.365, 23.865], [4.457, 3.844, 21.54], [2.754, 9.112, 24.146], [0.528, 9.588, 17.481], [9.42, 3.864, 23.666], [4.843, 2.818, 16.556], [1.735, 5.61, 20.59], [8.314, 2.07, 21.864], [9.702, 3.84, 21.553], [4.12, 2.115, 25.635], [5.639, 7.29, 17.856], [0.168, 0.362, 25.252], [4.173, 0.366, 23.671], [9.368, 2.115, 25.626], [2.757, 2.115, 24.155], [8.004, 5.612, 24.143], [9.367, 5.618, 25.622], [6.563, 9.108, 25.671], [3.033, 2.142, 21.914], [1.311, 2.113, 25.679], [5.418, 0.359, 25.256], [4.17, 3.862, 23.671], [8.358, 7.38, 20.047], [0.291, 9.096, 21.456], [6.889, 3.86, 23.864], [4.338, 7.415, 21.556], [5.417, 7.36, 25.249], [8.296, 9.119, 22.003], [5.418, 3.861, 25.256], [8.006, 2.112, 24.148], [8.259, 5.611, 22.008], [3.13, 4.07, 19.975], [1.64, 3.863, 23.865], [3.038, 5.601, 22.108], [8.385, 3.966, 19.992], [9.418, 7.362, 23.659], [6.89, 0.361, 23.861], [0.287, 5.639, 21.975], [5.777, 7.371, 19.958], [7.048, 2.156, 20.187], [0.165, 3.863, 25.254], [7.034, 9.124, 20.351], [2.754, 5.615, 24.149], [1.31, 5.615, 25.673], [9.422, 0.367, 23.664], [7.207, 5.86, 18.301], [4.168, 7.36, 23.665], [6.563, 2.109, 25.675], [4.401, 0.369, 21.523], [5.899, 0.37, 20.005], [5.872, 3.866, 19.911], [9.778, 0.383, 21.438], [5.565, 9.114, 21.757], [0.568, 0.65, 19.802], [3.063, 7.085, 19.996], [6.843, 9.102, 18.179], [0.165, 7.362, 25.246], [5.505, 5.616, 21.776], [1.637, 7.363, 23.854], [4.12, 9.111, 25.621], [8.004, 9.112, 24.141], [6.993, 5.577, 20.403], [0.35, 2.154, 21.748], [6.888, 7.362, 23.854], [1.312, 9.11, 25.671], [9.705, 7.413, 21.577], [9.369, 9.113, 25.616], [4.118, 5.615, 25.626], [3.307, 0.586, 19.785], [1.03, 1.316, 16.327], [0.41, 6.98, 19.765], [5.576, 2.133, 21.704], [4.741, 5.52, 17.54], [0.637, 8.205, 15.439], [9.395, 6.253, 18.264], [1.911, 5.155, 13.872], [7.944, 6.693, 14.711], [1.793, 9.118, 19.547], [2.996, 1.76, 15.058], [3.006, 4.301, 15.507], [0.433, 3.401, 15.312], [9.596, 8.155, 11.214], [7.772, 6.858, 12.246], [8.841, 4.76, 16.538], [8.826, 9.856, 17.555], [5.019, 0.494, 17.72], [8.473, 0.146, 19.834], [6.104, 7.407, 15.831], [4.174, 8.243, 15.266], [7.622, 1.434, 10.557], [2.866, 4.455, 17.702], [9.098, 7.768, 16.71], [6.633, 4.024, 17.163], [2.488, 6.985, 14.678], [0.619, 3.986, 19.98], [6.964, 2.009, 18.102], [6.788, 4.519, 14.704], [2.089, 2.414, 18.036], [4.705, 0.007, 15.346]]}, "structure_after_r2SCAN": {"cell_angstrom": [10.5, 10.5, 31.0], "elements": "O O Si O O O O Si Si O O Si O O O Si O O Si Si Si O O Si O O O Si O O Si Si O O O O O Si Si O O O Si Si O O Si O O Si O O O O O O O O O Si O Si Si O O O O Si Si O O Si Hf O O O Hf Hf O O O Hf O Hf O Hf Hf O O Hf Hf O O O O Hf O O O O Hf Hf O Hf Hf O O O O O O O O O Hf Hf Hf Hf O O O O O Hf O O Hf O O O O Hf O O O Hf Hf O O O Hf O O O La O O O La Gd Gd La La O O O La O O Gd La O O Gd O Gd O Gd O O O O O O", "tags": "100010111010110001101101111100110011101101010001000101011110010100001000112212121111212222222122211212122112112211121222122111111112122211221221111111111111111111111111111111", "positions_angstrom": [[9.454, 0.585, 15.328], [0.514, 7.755, 8.12], [7.578, 5.099, 6.158], [5.448, 2.96, 7.512], [0.081, 0.919, 12.892], [6.96, 9.418, 5.941], [10.284, 6.186, 14.406], [7.065, 1.619, 11.954], [2.938, 0.331, 9.681], [1.35, 4.02, 5.574], [4.156, 9.031, 17.389], [0.034, 3.964, 6.558], [1.664, 0.91, 10.519], [2.681, 1.015, 12.78], [3.249, 5.728, 5.804], [6.077, 6.374, 8.412], [7.47, 6.648, 5.584], [10.196, 6.285, 10.079], [3.408, 0.551, 14.199], [3.808, 7.034, 6.568], [6.083, 4.273, 13.249], [6.816, 3.192, 12.278], [5.039, 7.69, 5.739], [9.298, 0.296, 13.722], [4.762, 3.423, 13.662], [8.122, 9.502, 10.123], [3.97, 9.986, 10.573], [6.332, 6.825, 11.547], [6.71, 7.757, 7.845], [0.316, 5.029, 7.75], [7.948, 0.401, 9.387], [1.392, 0.332, 12.06], [4.504, 6.445, 7.942], [2.979, 3.756, 7.645], [9.235, 9.159, 13.596], [4.087, 9.632, 13.24], [2.657, 5.183, 11.689], [4.164, 3.02, 8.469], [4.023, 3.312, 15.082], [0.824, 5.878, 16.806], [4.05, 3.232, 5.321], [2.178, 5.953, 9.176], [5.555, 2.891, 5.906], [10.334, 5.12, 15.697], [9.461, 0.794, 8.752], [3.743, 1.508, 8.878], [9.966, 0.881, 7.223], [5.83, 0.564, 11.96], [0.534, 10.145, 6.91], [2.902, 4.169, 6.054], [2.411, 9.718, 8.649], [6.175, 6.312, 10.006], [6.595, 4.036, 5.394], [2.248, 10.203, 15.039], [0.008, 2.388, 6.946], [8.025, 1.06, 13.121], [5.569, 8.254, 11.71], [5.624, 5.629, 12.424], [1.136, 9.247, 11.971], [0.559, 6.25, 8.761], [9.084, 4.483, 5.992], [4.903, 9.74, 11.854], [1.488, 8.949, 7.564], [4.154, 4.036, 9.781], [8.576, 0.774, 6.412], [6.12, 1.372, 5.731], [6.996, 5.216, 7.694], [7.029, 0.372, 6.667], [3.005, 5.081, 10.194], [2.605, 8.134, 6.678], [6.599, 0.377, 8.292], [6.583, 7.89, 6.221], [1.925, 2.64, 19.918], [3.214, 9.607, 21.657], [6.706, 6.094, 25.396], [1.787, 0.846, 23.59], [4.582, 4.297, 21.286], [2.898, 9.593, 23.872], [0.608, 9.936, 17.304], [9.564, 4.344, 23.392], [4.854, 3.156, 16.448], [1.866, 6.075, 20.359], [8.458, 2.563, 21.592], [9.833, 4.329, 21.285], [4.264, 2.596, 25.361], [5.693, 7.717, 17.724], [0.312, 0.842, 24.978], [4.317, 0.847, 23.396], [9.513, 2.596, 25.352], [2.901, 2.596, 23.881], [8.148, 6.093, 23.869], [9.511, 6.098, 25.348], [6.708, 9.589, 25.397], [3.165, 2.607, 21.667], [1.455, 2.594, 25.405], [5.563, 0.84, 24.982], [4.315, 4.343, 23.397], [8.475, 7.863, 19.814], [0.407, 9.575, 21.207], [7.034, 4.341, 23.59], [4.458, 7.876, 21.321], [5.561, 7.841, 24.975], [8.431, 9.588, 21.763], [5.562, 4.342, 24.982], [8.15, 2.593, 23.874], [8.396, 6.092, 21.751], [3.241, 4.502, 19.748], [1.784, 4.344, 23.591], [3.172, 6.07, 21.852], [8.528, 4.494, 19.719], [9.562, 7.842, 23.385], [7.034, 0.842, 23.587], [0.418, 6.105, 21.726], [5.906, 7.822, 19.798], [7.162, 2.591, 19.969], [0.309, 4.344, 24.98], [7.141, 9.58, 20.164], [2.898, 6.095, 23.875], [1.454, 6.096, 25.399], [9.566, 0.847, 23.39], [7.244, 6.329, 18.1], [4.312, 7.841, 23.391], [6.707, 2.59, 25.401], [4.52, 0.835, 21.286], [6.026, 0.825, 19.83], [6.008, 4.317, 19.662], [9.914, 0.859, 21.184], [5.682, 9.575, 21.55], [0.683, 1.116, 19.556], [3.205, 7.523, 19.759], [6.864, 9.531, 18.013], [0.309, 7.843, 24.972], [5.62, 6.055, 21.543], [1.781, 7.844, 23.58], [4.264, 9.592, 25.347], [8.148, 9.592, 23.867], [7.098, 6.038, 20.19], [0.479, 2.654, 21.47], [7.032, 7.843, 23.58], [1.456, 9.59, 25.397], [9.839, 7.892, 21.323], [9.513, 9.594, 25.342], [4.263, 6.096, 25.352], [3.431, 1.063, 19.545], [1.058, 1.645, 16.215], [0.547, 7.443, 19.546], [5.7, 2.606, 21.465], [4.764, 5.987, 17.332], [0.622, 8.541, 15.251], [9.494, 6.557, 18.128], [1.868, 5.42, 13.716], [7.922, 7.014, 14.622], [1.929, 9.56, 19.322], [2.978, 2.091, 14.912], [3.173, 4.666, 15.255], [0.532, 3.801, 15.13], [9.643, 8.238, 11.184], [7.812, 6.994, 12.147], [8.877, 5.079, 16.379], [8.888, 10.22, 17.398], [5.118, 0.867, 17.537], [8.578, 0.597, 19.63], [6.133, 7.817, 15.706], [4.132, 8.535, 15.184], [7.658, 1.603, 10.448], [2.878, 4.906, 17.461], [9.127, 8.109, 16.555], [6.671, 4.409, 17.028], [2.436, 7.284, 14.553], [0.738, 4.486, 19.694], [7.093, 2.398, 17.918], [6.826, 4.777, 14.592], [2.127, 2.841, 17.817], [4.735, 0.384, 15.198]]}, "run_times": ["melt and quench of 2 cells with the learned potential PET-MAD, 64 runs (174 atoms): 2,532 to 4,941 s each on 4 vCPUs (AMD EPYC, Intel Xeon).", "r²SCAN relaxation in VASP, 127 runs (174 atoms): 2,236 to 8,205 s each on 16 vCPUs (AMD EPYC, Intel Xeon).", "HSE06 single point in VASP, 4 runs (174 atoms): 1,864 to 2,504 s each on 16 vCPUs (AMD EPYC, Intel Xeon)."]}